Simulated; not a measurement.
{"formula": "CuIn2Se2S2", "space_group": "C2", "property": "electric field gradients and quadrupole couplings", "method": {"name": "r²SCAN+rVV10", "program": "dft", "known_error": "In our tests on 74 crystals, none a known magnet or with a U, 83 quadrupole couplings lay typically 10% from the measured ones, but small ones can be far off, and in four salts with nearly degenerate d orbitals Fe's Mössbauer splittings were mostly 1.6 to 3 times too large."}, "notes": ["The gradients are for atoms at rest. Vzz is the tensor's principal value of largest size. A coupling is the size of eQVzz/h, for the isotope's tabulated quadrupole moment Q (Stone, IAEA, INDC(NDS)-0833, 2021). A site's number counts its element's sites in the structure's order.", "Spin–orbit coupling is left out, which can move the gradients at and beside In. In our tests it moved some heavy elements' by next to nothing, and Bi's in Bi₂Se₃ by over half.", "The gradients are those of the magnetic state, whose order, uneven filling of the orbitals or slight distortion can give a site a gradient or an asymmetry that the structure's symmetry forbids. Where it makes a site's atoms differ, the largest is given. An NQR line leaves out the hyperfine field of that order, which would split it."], "caution": "The crystal's structure or ground state is in some doubt; see the notes after the results.", "structure": {"cell": {"a": 7.711, "b": 11.378, "c": 5.432, "beta": 134.5}, "sites": [["Cu", "2a", 0, 0, 0], ["In", "2a", 0, 0.5044, 0], ["In", "2b", 0, 0.7638, 0.5], ["Se", "4c", 0.201, 0.1389, 0.4629], ["S", "4c", 0.2452, 0.3812, 0.9608]], "relaxed_in": "r²SCAN+rVV10", "starting_structure": "a calculated one from the Open Quantum Materials Database"}, "values": {"sites": {"Cu": {"Vzz_1e21_V_per_m2": -4.65, "asymmetry": 0.25, "Vzz_axis": "along a", "isotope": "63Cu", "quadrupole_coupling_size_MHz": 24.7, "highest_NQR_line_MHz": 12.5}, "In1": {"Vzz_1e21_V_per_m2": 1.95, "asymmetry": 0.53, "isotope": "115In", "quadrupole_coupling_size_MHz": 36.3, "highest_NQR_line_MHz": 5.91}, "In2": {"Vzz_1e21_V_per_m2": 1.67, "asymmetry": 0.59, "isotope": "115In", "quadrupole_coupling_size_MHz": 31.2, "highest_NQR_line_MHz": 5.05}, "Se": {"Vzz_1e21_V_per_m2": -14.0, "asymmetry": 0.31}, "S": {"Vzz_1e21_V_per_m2": -8.18, "asymmetry": 0.38, "isotope": "33S", "quadrupole_coupling_size_MHz": 13.7, "highest_NQR_line_MHz": 7.03}}}, "ground_state": {"method": "r²SCAN+rVV10", "program": "dft", "energy_above_hull_meV_per_atom": 88, "magnetic_order": "ferromagnetic", "kind_of_order_is_decided_in_this_method": false}, "notes_on_the_results": {"notes": ["By Löwdin's projections, Cu's d orbitals hold 9.63 electrons, and dxy + dx²−y² − (dxz + dyz)/2 − dz² is −0.07, with z along the axis of Vzz. These counts move charge from anions to cations, so they compare only between sites with like neighbours, and to about 0.03 electron. A positive imbalance makes Vzz more positive, but uneven p orbitals, which aren't counted, often outweigh it.", "At In1, In2, Se and S, a coarser mesh of k-points may change the gradient by up to a quarter, or by 0.04 × 10²¹ V/m² where it is small.", "The remaining notes are on the crystal's structure and ground state.", "The magnetic order is undecided, since the lowest states are too close to rank with confidence. DFT often gives a metal weak moments that the real one lacks, so this one's may not be real."]}, "run_times": {"this_property": ["r²SCAN+rVV10 single point with electric field gradients, 2 runs (7 atoms, spin-polarised): 97 s (1,152 k-points) and 4.9 min (2,496 k-points) on 16 vCPUs (AMD EPYC).", "r²SCAN+rVV10 single point (7 atoms, 600 k-points, spin-polarised): 90 s on 16 vCPUs (AMD EPYC).", "Together these used 2.1 vCPU-hours."]}}